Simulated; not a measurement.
{"formula": "La2ZrS5", "space_group": "Pnma", "property": "relaxed structure and ground state", "method": {"name": "optB88-vdW", "program": "VASP 6.6.1", "in_general": "The crystal is relaxed with density functional theory in VASP, a plane-wave PAW code, using optB88-vdW, a nonlocal van der Waals functional, with spin. DFT starts from a learned potential's guess (PET-MAD or PET-OMat) where that lies near the starting structure, and from the starting structure too where the guess goes far. A few collinear magnetic orders are tried wherever a moment survives, and the relaxation keeps the starting symmetry unless such an order lowers it. All this is at 0 K, for perfectly ordered crystals, without zero-point energy, spin–orbit coupling or a Hubbard U. VASP gives the energies, forces and stresses, and our own optimiser moves the atoms and the cell, with the stress corrected for the finite cutoff."}, "values": {"volume_Å3_per_atom": 22.04, "density_g_per_cm3": 4.98, "formation_energy_eV_per_atom": -2.184, "band_gap_eV": 1.15, "least_direct_gap_eV": 1.15, "magnetic_order": "none"}, "structure": {"cell": {"a": 11.521, "b": 8.248, "c": 7.423}, "sites": [["La", "8d", 0.1715, 0.0018, 0.0587], ["Zr", "4c", 0.0101, 0.25, 0.5733], ["S", "4c", 0.0043, 0.25, 0.943], ["S", "4c", 0.1923, 0.25, 0.3601], ["S", "4c", 0.2918, 0.25, 0.8404], ["S", "8d", 0.0736, 0.5348, 0.6777]], "relaxed_in": "optB88-vdW", "starting_structure": "a measured one from the Crystallography Open Database", "before_relaxation": {"space_group": "Pnma", "cell": {"a": 11.478, "b": 8.201, "c": 7.38}, "sites": [["La", "8d", 0.1712, 0.0018, 0.0584], ["Zr", "4c", 0.01, 0.25, 0.5709], ["S", "4c", 0.0044, 0.25, 0.9423], ["S", "4c", 0.1931, 0.25, 0.3594], ["S", "4c", 0.2915, 0.25, 0.84], ["S", "8d", 0.0736, 0.5347, 0.6777]]}}, "measured": ["Measured at 100 K: a = 11.478 Å, b = 8.201 Å and c = 7.380 Å (Raw and Ibers, Acta Crystallographica E, 2011; COD 2232987). The relaxed volume is 1.5% larger. In the measured cell, the relaxed fractional coordinates put every atom within 0.02 Å of its measured place."], "notes_on_the_results": {"notes": ["Relaxed La₂ZrS₅: space group Pnma, 32 atoms in the primitive cell, 22.04 Å³ per atom, 4.98 g/cm³", "Neighbours: La has 9 S at 2.90 to 3.45 Å. Zr has 7 S at 2.58 to 2.75 Å. S1 has 1 Zr at 2.75 Å and 4 La (2 at 2.90 and 2 at 2.94 Å). S2 has 1 Zr at 2.63 Å and 4 La (2 at 2.99 and 2 at 3.04 Å). S3 has 1 Zr at 2.60 Å and 4 La (2 at 2.96 and 2 at 2.98 Å). S4 has 2 Zr at 2.58 and 2.75 Å (107° apart) and 3 La (1 at 3.06, 1 at 3.08 and 1 at 3.45 Å).", "Formation energy: −2.184 eV per atom, from double hcp La (space group P6_3/mmc), hcp Zr (space group P6_3/mmc) and orthorhombic S₈ (space group Fddd).", "Magnetism: no moments survive from a start with parallel spins.", "Band gap (optB88-vdW): 1.15 eV, direct, at Γ."]}, "run_times": {"this_calculation": ["The learned potential PET-MAD, first guess at the structure, which DFT may not use (32 atoms): 15 s on 4 vCPUs (AMD EPYC).", "VASP, optB88-vdW single point, 2 runs (32 atoms): 4.2 min (8 k-points, spin-polarised, light settings) and 5.7 min (36 k-points) on 32 vCPUs (Intel Xeon).", "The learned potential PET-OMat, finite-difference Hessian to precondition DFT's relaxation (32 atoms): 13 s on 4 vCPUs (AMD EPYC).", "VASP, optB88-vdW relaxation (32 atoms, 8 k-points, 6 steps): 30 min on 32 vCPUs (Intel Xeon).", "VASP, optB88-vdW single point with band energies (32 atoms, 18 k-points, bands at 65 k-points): 22 min on 32 vCPUs (Intel Xeon).", "Together these used 33 vCPU-hours."]}}